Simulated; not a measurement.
{"formula": "SrPd2Zn9", "space_group": "I4_1/amd", "property": "optical response and colour of a metal", "method": {"name": "r²SCAN", "program": "dft", "known_error": "In our tests on 21 metals, its reflectance near 633 nm missed the measured one by 4 percentage points in the median, but by 19 to 28 in copper, TiN and AuAl₂, and in an earlier test by 38 in VN."}, "notes": ["The spectrum is that of independent particles, without local fields or spin–orbit coupling. The free electrons' damping isn't calculated, but taken as 0.1 eV. The transitions between bands are smeared by 0.1 eV, and their lifetimes, which would smooth peaks and dips, are left out.", "A reflectance is a flat surface's at normal incidence, and the colour is that of its mirror reflection in daylight. They and ε are means over polarisations. The film is free-standing and has that mean ε, and the sunlight is AM1.5G. The sphere is far smaller than the wavelength, and a value for a range is a mean over photon energy.", "The lowest plasmon is taken as the first energy at which ε₁ rises through zero with an ε₂ under 2, or under 5 if that zero is sharp. The strongest peak of energy loss can lie far higher. Over 8 eV ε₁ often grazes zero, so the plasmon can be many eV wide, and another zero could have counted. Its energy hasn't been tested against measurement."], "structure": {"origin_choice": 2, "cell": {"a": 10.59, "c": 6.948}, "sites": [["Sr", "4a", 0, 0.75, 0.125], ["Pd", "8d", 0, 0, 0.5], ["Zn", "4b", 0, 0.25, 0.375], ["Zn", "32i", 0.1232, 0.0412, 0.1839]], "relaxed_in": "r²SCAN", "starting_structure": "a calculated one from the Alexandria database"}, "values": {"unscreened_plasma_energy_of_free_electrons_eV": 3.84, "least_unscreened_plasma_energy_over_polarisations_eV": 3.75, "polarisation_of_plasmon_and_onset": "none, as they are those of the mean ε", "lowest_plasmon_eV": 11.81, "interband_onset_eV": null, "reflectance_percent": {"450 nm": 60, "550 nm": 69, "633 nm": 73, "650 nm": 73}, "permittivity_at_633_nm": {"ε1": -16, "ε2": 18}, "interband_ε2": {"0.5 eV": 164, "0.75 eV": 78, "1 eV": 42, "1.25 eV": 29, "1.5 eV": 23, "2 eV": 17, "3 eV": 10, "5 eV": 4.4}, "plasmonic_quality_−ε1/ε2_at_633_nm": 0.84, "colour_CIELAB": {"L*": 87, "a*": 1, "b*": 8, "C*": 8}, "sunlight_absorbed_by_an_opaque_piece_percent": 27, "daylight_through_a_10_nm_film_percent": 27, "width_of_hyperbolic_range_eV": 0.0, "absorption_of_a_small_sphere_in_water_um2_per_um3": {"400 to 700 nm": 18, "700 to 1350 nm": 3.3}, "mean_interband_ε2_from_800_to_2500_nm": 57}, "ground_state": {"method": "r²SCAN", "program": "dft", "energy_above_hull_meV_per_atom": 6, "magnetic_order": "none"}, "notes_on_the_results": {"notes": ["The free electrons' plasma energy is 3.84 eV (3.9 across c and 3.8 along c). With the transitions between bands, the lowest plasmon lies at 11.81 eV, where the mean ε₁ rises through zero and ε₂, with the free electrons' part, is 1.1.", "The mean ε₂ of the transitions between bands is already over 1 at 0.3 eV, the lowest energy that is looked at, so no onset is given. A clear window, in which it stays under 1 just above the plasmon, is looked for only where the plasmon lies under 5 eV.", "At 633 nm, depending on the polarisation, it reflects 75% across c and 69% along c, a contrast of 6 points.", "The absorption of a small sphere of it in water has no strong, clear peak between 0.5 and 5 eV, but rises to 121 μm² per μm³ by 5 eV. The sphere's plasmon needs ε₁ near −3.5 and a small ε₂."]}, "run_times": {"this_property": ["r²SCAN single point with independent-particle optics (24 atoms, 160 k-points, 80-point k-mesh for the optics, 302 bands, k·p interpolation between the k-points): 6.4 min on 4 vCPUs (Intel Xeon)."]}}